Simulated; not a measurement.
{"formula": "C8H8Br2CoN4", "space_group": "I4_122", "property": "refractive index and optical absorption", "method": {"name": "r²SCAN+rVV10 by independent particles, moved to HSE06's gap, without excitons, local fields, phonons or spin–orbit coupling", "program": "dft", "known_error": "We have no test on magnets, and in our tests on 54 other crystals with direct gaps over 1.2 eV, it missed the refractive index measured below the gap by 3% on average."}, "notes": ["The onsets share the error of HSE06's gap. In our tests on 44 magnetic insulators of 3d metals, HSE06 missed the measured gap, mostly an edge of absorption, by 0.7 eV on average, and was usually too wide.", "Coordinates of k are in the reciprocal axes of the conventional cell.", "The remaining notes are on the crystal's structure and ground state.", "Without a U, the gap in r²SCAN+rVV10 of a compound with moments on an open d shell can be several times too narrow.", "r²SCAN+rVV10 can choose the wrong magnetic order, or give one to a crystal that really has none."], "caution": "Some of these results are doubtful; see the notes after them.", "values": {"refractive_index_at_long_wavelengths": 1.77, "electronic_permittivity": 3.13, "refractive_index_at_589_nm": 1.81, "refractive_index_at_589_nm_by_polarisation": {"across c": 1.81, "along c": 1.8}, "birefringence_at_long_wavelengths": 0.008, "birefringence_at_589_nm": 0.009, "abbe_number": 28, "onset_of_direct_absorption_at_1_per_μm_eV": 3.73, "onset_above_band_gap_eV": 0.13, "onset_of_direct_absorption_at_10_per_μm_eV": 4.64, "direct_absorption_at_589_nm_per_μm": 0, "efficiency_of_an_ideal_solar_cell_0.5_μm_thick_by_direct_absorption_percent": 0.3}, "structure": {"cell": {"a": 7.478, "c": 19.612}, "sites": [["Co", "4a", 0, 0, 0], ["C", "8f", 0.583, 0.25, 0.125], ["C", "8f", 0.9403, 0.25, 0.125], ["C", "16g", 0.1621, 0.679, 0.9249], ["N", "16g", 0.1418, 0.6581, 0.1743], ["H", "8f", 0.0849, 0.25, 0.125], ["H", "8f", 0.4386, 0.25, 0.125], ["H", "16g", 0.0919, 0.6141, 0.9663], ["Br", "8d", 0.2437, 0.2437, 0]], "relaxed_in": "r²SCAN+rVV10", "starting_structure": "a measured one from the Crystallography Open Database"}, "ground_state": {"method": "r²SCAN+rVV10", "program": "dft", "energy_above_hull_meV_per_atom": 223, "magnetic_order": "antiferromagnetic"}, "notes_on_the_results": {"notes": ["Every transition is moved up by 1.99 eV, which makes the least direct gap 3.63 eV, as in HSE06. The band gap in HSE06 is 3.60 eV, and without phonons nothing is absorbed between the two.", "The transition across r²SCAN+rVV10's least direct gap, at a point near k = (0.36, 0.36, 0), is forbidden or nearly so: its Kane energy 2|p|²/m is under 0.01 eV. The first transition at that point whose mean Kane energy is 1 eV or more lies 2.89 eV higher.", "Some polarisation reaches 1 per μm at 3.73 eV, but from 3.81 to 4.04 eV none does, and only at 4.07 eV do they all. By axis, it is first reached at 3.73 eV across c and 4.07 eV along c. In between, the strongest absorption falls back to 0.03 per μm, at 4.00 eV.", "Up to 11 eV, the mean ε₂, smoothed, has 6 peaks, of which the lowest in energy and the most prominent are 1.6 at 4.8 eV, 2.8 at 6.4 eV, 3.3 at 7.2 eV and 2.9 at 8.8 eV.", "The shift exceeds the gap that it corrects, so the strength of the absorption near the edge is uncertain. Where that absorption is strong, the index is uncertain too, even at long wavelengths. In a magnet one shift for all transitions is crude, and those within an ion's own shell, which colour many such crystals, are missing.", "A weaker band lies below the main absorption, and the onset at 1 per μm may be either's."]}, "run_times": {"this_property": ["HSE06 single point with band energies (46 atoms, 16 k-points, bands at 5 k-points, spin-polarised): 2.4 min on 16 vCPUs (AMD EPYC).", "r²SCAN+rVV10 single point with independent-particle optics, 2 runs (46 atoms, 75 k-points, spin-polarised): 1.8 min (1 k-point for the optics, 73 empty bands) and 15 min (134 empty bands) on 16 vCPUs (AMD EPYC).", "Together these used 5.0 vCPU-hours."]}}